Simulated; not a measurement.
{"formula": "Sr2Ni2In", "space_group": "C2/c", "property": "Bader charges", "method": {"name": "r²SCAN, with Bader's analysis of the density", "program": "our DFT code", "known_error": "In our tests on over 100 crystals, our DFT code's and VASP's mean charges of an element differed by 0.01 e in the median, and by about 0.3 e at most, in perchlorates, where our DFT code's match a calculation with all the electrons."}, "notes": ["A Bader charge is not an oxidation state: in a salt it's usually smaller, and in an alloy it also counts how the atoms share the space.", "Our own script averages the atoms' charges, and gives any maximum of the density on a bond between two like atoms of a non-metal or metalloid to those atoms.", "Electrons between the atoms, as in an electride, count as an atom's unless the density has a maximum there."], "values": {"mean_charges_e": {"Sr": 1.24, "Ni": -0.91, "In": -0.66}, "mean_basin_volumes_Å3": {"Sr": 20.3, "Ni": 23.2, "In": 31.1}}, "structure": {"cell": {"a": 10.035, "b": 6.022, "c": 8.013, "beta": 102.5}, "sites": [["Sr", "8f", 0.1473, 0.1368, 0.1452], ["Ni", "8f", 0.146, 0.351, 0.5035], ["In", "4e", 0, 0.6145, 0.25]], "relaxed_in": "r²SCAN", "starting_structure": "a calculated one, made by putting other elements into a structure from the Materials Project or the Crystallography Open Database and relaxing it with the learned potential PET-OMat"}, "ground_state": {"method": "r²SCAN", "program": "our DFT code", "energy_above_hull_meV_per_atom": 93, "magnetic_order": "none"}, "run_times": {"this_property": ["Our DFT code, r²SCAN single point with Bader charges (10 atoms, 384 k-points): 18 s on 16 vCPUs (AMD EPYC)."]}}